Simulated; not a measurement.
{"formula": "KB5O7(OH)2", "space_group": "P2_1/c", "property": "relaxed structure and formation energy", "method": {"name": "r²SCAN", "program": "dft", "known_error": "On oxides and halides in our tests, it missed measured formation enthalpies by 0.07 eV per atom and volumes by 1% on average. Its competing phases and elements may have used any of our builds. Put on one zero, their energies agreed within 0.13 meV per atom in nine of ten, but about one magnetic run in fifty ended in another state."}, "notes": ["The hull is built from a list of measured and predicted phases of these elements, in the same method. Most of those were relaxed by a learned potential and then loosely by DFT, which in a few left the potential's cell as it was.", "A label such as H1 counts that element's sites, in the structure's order.", "The formation energy is relative to bcc K, H₂ molecules, α-rhombohedral B and O₂ molecules.", "Our list of phases has no other structure of this formula, so none was compared.", "The gap in r²SCAN is typically 20 to 30% too narrow, by our tests."], "structure": {"cell": {"a": 7.675, "b": 9.053, "c": 12.274, "beta": 119.13}, "sites": [["K", "4e", 0.1518, 0.0763, 0.2654], ["H", "4e", 0.1932, 0.0899, 0.0268], ["H", "4e", 0.4486, 0.5782, 0.6444], ["B", "4e", 0.019, 0.7516, 0.036], ["B", "4e", 0.2588, 0.5635, 0.075], ["B", "4e", 0.2786, 0.7028, 0.2532], ["B", "4e", 0.38, 0.6491, 0.4726], ["B", "4e", 0.4545, 0.1576, 0.5719], ["O", "4e", 0.087, 0.7324, 0.6601], ["O", "4e", 0.0987, 0.6466, 0.9905], ["O", "4e", 0.1329, 0.167, 0.0532], ["O", "4e", 0.2507, 0.631, 0.3504], ["O", "4e", 0.3155, 0.0465, 0.5207], ["O", "4e", 0.3518, 0.5915, 0.1979], ["O", "4e", 0.3571, 0.5623, 0.5564], ["O", "4e", 0.4242, 0.6747, 0.805], ["O", "4e", 0.4685, 0.2467, 0.4842]], "relaxed_in": "r²SCAN", "before_relaxation": {"source": "a calculated one from the Materials Project", "space_group": "P2_1/c", "cell": {"a": 8.019, "b": 9.14, "c": 12.511, "beta": 120.09}, "sites": [["K", "4e", 0.1418, 0.0743, 0.2596], ["H", "4e", 0.2053, 0.1231, 0.0295], ["H", "4e", 0.4735, 0.5633, 0.6413], ["B", "4e", 0.0229, 0.7413, 0.0343], ["B", "4e", 0.2713, 0.564, 0.0803], ["B", "4e", 0.2768, 0.7031, 0.2527], ["B", "4e", 0.3879, 0.646, 0.4709], ["B", "4e", 0.4629, 0.1555, 0.5763], ["O", "4e", 0.0887, 0.7367, 0.6566], ["O", "4e", 0.1146, 0.6459, 0.9933], ["O", "4e", 0.1402, 0.1907, 0.0576], ["O", "4e", 0.2504, 0.6344, 0.3497], ["O", "4e", 0.3302, 0.0424, 0.527], ["O", "4e", 0.3528, 0.5891, 0.2028], ["O", "4e", 0.3766, 0.5522, 0.5535], ["O", "4e", 0.4147, 0.6727, 0.8015], ["O", "4e", 0.4668, 0.2476, 0.488]]}}, "values": {"formation_energy_eV_per_atom": -2.33, "energy_above_hull_meV_per_atom": 0, "cohesive_energy_eV_per_atom": 5.98, "band_gap_eV": 6.56, "gap_is_direct": false, "least_direct_gap_eV": 6.65, "density_g_per_cm3": 2.13, "volume_Å3_per_atom": 10.96, "magnetic_order": "none", "dimensions_of_bonding": 3, "is_polar": false, "nearest_neighbours_Å": {"H–O": 0.97, "B–O": 1.34, "K–O": 2.67}, "neighbours": {"K": "7 O at 2.67 to 3.02 Å [2 more O at 3.60 to 3.61 Å]", "H1": "1 O at 0.98 Å, facing 1 O at 1.78 Å (O–H···O 153°)", "H2": "1 O at 0.97 Å, facing 1 O at 2.25 Å (O–H···O 135°)", "B1, B2, B4 and B5": "3 O at 1.34 to 1.39 Å", "B3": "4 O (1 at 1.46, 1 at 1.47 and 2 at 1.48 Å)", "O1": "2 B at 1.36 and 1.48 Å (121° apart) and 2 K at 2.97 and 3.02 Å", "O2 and O6": "2 B at 1.34 to 1.47 Å (118 to 122° apart)", "O3": "1 H at 0.98 Å, 1 B at 1.36 Å and 1 K at 2.67 Å", "O4, O5, O8 and O9": "2 B at 1.34 to 1.48 Å (118 to 132° apart) and 1 K at 2.74 to 3.02 Å", "O7": "1 H at 0.97 Å and 1 B at 1.37 Å"}, "lowest_mixture_of_other_formulas": [{"formula": "K2B10O14(OH)4·H2O", "space_group": "P-1", "share_of_atoms": 0.726, "formation_energy_eV_per_atom": -2.23, "structure_is_from": "the Materials Project"}, {"formula": "K5B19O31", "space_group": "C2/c", "share_of_atoms": 0.216, "formation_energy_eV_per_atom": -2.596, "structure_is_from": "the Materials Project"}, {"formula": "B2O3", "space_group": "P3_121", "share_of_atoms": 0.059, "formation_energy_eV_per_atom": -2.544, "structure_is_from": "the Materials Project"}], "energy_above_that_mixture_meV_per_atom": -3}, "measured": ["Measured at 100 K: a = 7.669 Å, b = 9.045 Å, c = 12.230 Å and β = 119.13° (Wu, Acta Crystallographica E, 2011; COD 2232233). The relaxed volume is 0.5% larger. In the measured cell, the relaxed fractional coordinates put every atom but H within 0.03 Å of its measured place, and every H within 0.85 Å. A measured place of H is often rough, above all where it was found with X-rays, which hardly see H and put it too near the atom that it is bonded to.", "Measured: volume 10.90 Å³/atom (100 K, diffraction)."], "notes_on_the_results": {"notes": ["DFT reaches this structure both by itself and after a learned potential has taken the relaxation's first steps. No distortion of lower symmetry was looked for, except any that an order of spins or orbitals brings, so the crystal may be unstable against one.", "Through their 3 O, B1 and B4 each share corners with 2 B (B–O–B 118 to 122°). Through their 3 O, B2 and B5 each share corners with 3 B (B–O–B 118 to 132°). Through its 4 O, B3 shares corners with 4 B (B–O–B 121 to 122°). That count leaves out K.", "The relaxed crystal is itself among the listed phases, one from the Materials Project, and the Materials Project or the COD lists a sample in its space group.", "No moments survive from a start with parallel spins.", "The band gap is indirect, from the zone-boundary point k = (0.5, 0, 0) to Γ. The least direct gap lies at Γ. Here k is in the reciprocal axes of the conventional cell."]}, "run_times": {"relaxation_and_ground_state": ["The learned potential PET-MAD, first guess at the structure, which DFT may not use (68 atoms): 31 s on 4 vCPUs (AMD EPYC).", "r²SCAN single point, 3 runs (68 atoms): from 13 s (12 k-points, spin-polarised) to 24 s (60 k-points) on 16 vCPUs (AMD EPYC), summing to 54 s.", "r²SCAN relaxation, 2 runs (68 atoms, 8 steps): 19 s (18 k-points) and 21 s (12 k-points) on 16 vCPUs (AMD EPYC).", "r²SCAN single point with band energies, 3 runs (68 atoms, 18 k-points): from 14 s (bands at 10 k-points) to 41 s (bands at 60 k-points) on 16 vCPUs (AMD EPYC), summing to 74 s.", "Together these used 47 vCPU-minutes."]}}